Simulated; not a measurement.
{"formula": "Ca3NiAl3Ge2", "space_group": "P-62m", "property": "plasma frequency and Fermi velocity", "method": {"name": "r²SCAN", "program": "The DFT code and BoltzTraP2 26.3.1", "known_error": "In our tests on 28 metals, its plasma frequencies missed the measured ones by 13% in the median and were mostly too high, most of all in the magnets Fe and FeSn, at 1.7 and 2.6 times the measured."}, "notes": ["BoltzTraP2 interpolated the bands from 112 irreducible k-points. The sums over the Fermi surface are at 300 K, without spin–orbit coupling. The plasma frequency is Drude's, unscreened. All electrons are taken to have one mean free path λ, which isn't calculated. Correlations that make electrons heavier are left out."], "structure": {"cell": {"a": 6.918, "c": 4.308}, "sites": [["Ca", "3f", 0.4165, 0, 0], ["Ni", "1a", 0, 0, 0], ["Al", "3g", 0.7723, 0, 0.5], ["Ge", "2d", "1/3", "2/3", 0.5]], "relaxed_in": "r²SCAN", "starting_structure": "a calculated one from the Alexandria database"}, "values": {"plasma_frequency_eV": 3.28, "rms_fermi_velocity_1e5_m_per_s": 5.0, "resistivity_times_mean_free_path_1e-16_ohm_m2": 25.4, "lowest_plasma_frequency_eV": 2.8, "highest_plasma_frequency_eV": 3.5, "resistivity_times_mean_free_path_along_best_axis_1e-16_ohm_m2": 23.6, "resistivity_times_mean_free_path_along_worst_axis_1e-16_ohm_m2": 30.0}, "ground_state": {"method": "r²SCAN", "program": "dft", "energy_above_hull_meV_per_atom": 66, "magnetic_order": "none"}, "notes_on_the_results": {"notes": ["The plasma frequency is 3.50 eV in the ab plane and 2.80 along c, with a root mean square of 3.28. On their own k-mesh, these sums have 0.33 states per eV and atom at the Fermi level.", "The resistivity times λ is 23.6 × 10⁻¹⁶ Ω m² in the ab plane and 30.0 along c, with a harmonic mean of 25.4."]}, "run_times": {"this_property": ["r²SCAN single point with band energies, 2 runs (9 atoms, 324 k-points): 23 s (bands at 48 k-points) and 29 s (bands at 112 k-points) on 4 vCPUs (AMD EPYC).", "r²SCAN single point with band energies (9 atoms, 324 k-points, bands at 320 k-points): 14 s on 16 vCPUs (AMD EPYC).", "BoltzTraP2, band interpolation and Boltzmann transport, 2 runs (9 atoms): 5 s (3 bands, 48 irreducible k-points) and 5 s (4 bands, 112 irreducible k-points) on 4 vCPUs (AMD EPYC).", "Together these used 7.9 vCPU-minutes."]}}